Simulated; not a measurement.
{"material": "amorphous Ge₂₆S₆₄Se₁₀", "family": "selector and phase-change alloys", "design": {"base": "S", "second": "Se", "second_percent": 10, "third": "Ge", "third_percent": 26, "fourth": null, "fourth_percent": 0}, "nominal_atomic_percent": {"Ge": 26.0, "S": 64.0, "Se": 10.0}, "method": "One cell of this glass, which learned potentials quenched from the melt and DFT then relaxed. One cell's values scatter about the glass's. The melts were cooled under a load, which was chosen to bring six trial glasses near their measured densities. So fast a quench leaves more disorder than a real glass has, and the composition may really crystallise or unmix. VASP then calculated the cells in r²SCAN+rVV10 at one k-point, without spin. A cell counts as relaxed if no force is over 0.15 eV/Å. A learned potential proposes how the ions follow a strain or a field, and directions in which it slides are pinned. That can leave one cell's modulus a fifth too high. The moduli are Voigt's averages, an upper bound. Neighbours are counted within 0.4 Å of the sum of their covalent radii but not across four-membered rings, and their means are over the atoms. The mean bond length averages each kind of bond's median. The formation energy is from the elements' crystals and molecules, whose runs had their own cutoff and k-meshes, with no correction. The electrons' responses are plain r²SCAN's. The spectrum is of independent electrons on a finer mesh, with the empty bands raised by HSE06's shift. Tauc's line is fitted where α is 100,000 to 400,000 per cm. The index is at 1550 nm, from that spectrum alone. The index leaves out the defects' absorption, below the Tauc gap or under 0.25 eV in r²SCAN. A nearly gapless cell's index can be a fifth from the others'.", "check_against_measurements": {"summary": "Against measurements on chalcogenide films and glasses, this method's mean error, and its root-mean-square error in a change, were: density 3% low and 4% (32 cases, and 1 with no value); Young's modulus 14% low and 20% (32 cases); index 7% high and 11% (18 cases); dielectric constant κ 4% high and 24% (8 cases, and 2 with no value); Tauc gap 22% low and 29% (27 cases). Over amorphous materials of all sorts, they were 1% high and 2% for 50 bond lengths, and 1% high and 13% for 53 coordination numbers. Between like materials the Tauc gap did no better than predicting no change. There were too few cases to judge dielectric constant κ. No formation energy or thermal conductivity was compared.", "properties": {"density": {"bar": "met", "least_change_taken_as_resolved": "10%"}, "Young's modulus": {"bar": "missed, with an error in a change of 20%, against a bar of 13% and 44% for predicting no change", "least_change_taken_as_resolved": "22%"}, "refractive index": {"bar": "missed, with an error in a change of 11%, against a bar of 3.5% and 22% for predicting no change", "least_change_taken_as_resolved": "13%"}, "mean bond length": {"bar": "missed, with an error in a change of 2.7% among films, against a bar of 2% and 22% for predicting no change", "least_change_taken_as_resolved": "4%"}, "mean coordination number": {"bar": "missed, with an error in a change of 13% (15% among films), against a bar of 10% and 69% for predicting no change", "least_change_taken_as_resolved": "17%"}}, "failed": {"Tauc gap, between like materials": "an error in a change of 29%, against a bar of 9% and 24% for predicting no change"}}, "atoms_in_the_cell": {"Ge": 26, "S": 64, "Se": 10}, "density_g_per_cm3": 2.654, "youngs_modulus_gpa": 7.932, "mean_coordination": 2.52, "mean_bond_length_angstrom": 2.229, "formation_energy_ev_per_atom": -0.204, "static_dielectric_constant": 5.316, "refractive_index": 2.036, "bulk_modulus_gpa": 8.039, "shear_modulus_gpa": 2.969, "electronic_dielectric_constant": 4.148, "hse06_gap_between_levels_at_gamma_ev": 2.726, "failures": [], "structure_from_the_learned_potential": {"cubic_cell_side_angstrom": 14.308, "positions_angstrom": {"Ge": [[7.353, 9.598, 6.395], [9.728, 1.21, 6.501], [2.561, 5.426, 7.305], [9.241, 8.826, 0.707], [8.771, 5.697, 1.982], [0.348, 1.181, 10.952], [5.486, 11.993, 12.376], [2.198, 3.76, 10.22], [6.943, 0.729, 11.915], [14.111, 10.403, 6.307], [4.778, 7.807, 5.809], [4.622, 5.876, 11.733], [1.992, 12.808, 12.266], [13.202, 7.383, 0.03], [7.59, 5.153, 10.358], [8.663, 1.589, 0.238], [0.512, 12.828, 4.869], [14.195, 0.706, 0.053], [0.939, 1.074, 3.539], [9.894, 6.167, 13.069], [0.053, 6.969, 7.326], [11.523, 8.727, 7.812], [4.314, 9.051, 12.978], [6.867, 8.428, 3.187], [7.294, 2.045, 8.574], [12.395, 10.19, 0.62]], "S": [[12.539, 6.915, 8.593], [14.302, 4.046, 9.861], [13.884, 2.179, 9.098], [13.956, 0.531, 5.276], [8.852, 1.773, 12.309], [2.527, 5.224, 11.849], [5.852, 1.251, 10.038], [4.085, 10.187, 0.608], [7.004, 7.307, 10.249], [3.887, 12.886, 11.079], [3.491, 3.76, 8.418], [7.444, 12.878, 11.844], [13.558, 11.989, 1.193], [11.485, 2.505, 6.044], [10.004, 5.435, 6.111], [6.432, 1.343, 6.631], [3.862, 5.816, 5.553], [2.396, 2.575, 4.344], [7.939, 2.147, 5.485], [3.27, 5.453, 2.039], [0.911, 6.463, 0.052], [11.495, 6.584, 5.196], [1.391, 10.805, 13.032], [11.926, 5.597, 13.852], [1.87, 13.38, 3.19], [3.911, 2.417, 2.983], [0.319, 13.288, 10.834], [0.247, 8.344, 5.597], [4.917, 7.025, 13.606], [4.873, 12.078, 0.243], [7.068, 6.168, 3.311], [1.531, 11.801, 6.553], [10.131, 13.473, 5.654], [7.384, 4.268, 8.324], [12.62, 13.427, 0.012], [8.207, 5.248, 14.195], [2.498, 1.747, 11.05], [8.734, 13.726, 0.791], [8.158, 9.856, 4.329], [10.28, 10.767, 0.998], [11.05, 4.113, 7.252], [14.142, 2.03, 1.863], [5.477, 1.015, 13.621], [4.721, 8.649, 3.731], [6.035, 9.924, 11.895], [13.234, 11.319, 4.473], [13.138, 8.568, 1.947], [3.319, 3.53, 1.34], [7.091, 9.173, 1.101], [10.423, 14.114, 3.741], [10.361, 2.745, 1.183], [4.994, 7.079, 9.89], [10.974, 8.505, 5.626], [9.405, 8.311, 12.849], [0.533, 4.99, 6.439], [4.068, 9.404, 7.23], [6.11, 4.232, 11.764], [6.831, 7.469, 6.628], [9.579, 3.724, 2.798], [8.757, 10.466, 7.953], [9.621, 8.909, 8.971], [5.421, 10.8, 6.54], [9.307, 1.086, 8.691], [10.185, 7.393, 2.121]], "Se": [[12.832, 9.146, 12.832], [13.388, 2.172, 12.706], [6.479, 2.411, 0.709], [2.097, 14.223, 14.165], [2.29, 9.342, 11.686], [8.31, 14.115, 2.894], [12.852, 10.624, 8.271], [9.893, 5.151, 10.92], [1.171, 5.986, 2.246], [1.984, 7.257, 8.687]]}}, "structure_relaxed_by_dft": {"cubic_cell_side_angstrom": 14.357, "positions_angstrom": {"Ge": [[7.315, 9.635, 6.4], [9.64, 1.197, 6.543], [2.52, 5.482, 7.408], [9.425, 8.924, 0.667], [8.796, 5.785, 1.894], [0.334, 1.295, 11.217], [5.669, 12.247, 12.372], [2.076, 4.045, 10.515], [6.994, 0.982, 11.96], [14.008, 10.322, 6.104], [4.768, 7.807, 5.759], [4.55, 6.175, 11.864], [2.055, 12.827, 12.182], [13.264, 6.95, 0.03], [7.414, 5.323, 10.307], [8.763, 1.611, 0.26], [0.458, 12.779, 4.757], [14.277, 0.467, 0.296], [1.059, 1.031, 3.607], [9.805, 6.246, 13.004], [14.308, 6.946, 7.291], [11.432, 8.671, 7.715], [4.56, 9.33, 12.97], [6.941, 8.536, 3.158], [7.195, 2.174, 8.577], [12.749, 9.909, 0.407]], "S": [[12.489, 6.914, 8.568], [14.226, 4.271, 10.169], [13.877, 2.385, 9.426], [13.964, 0.435, 5.204], [8.899, 2.022, 12.387], [2.414, 5.656, 12.016], [5.789, 1.517, 10.145], [4.09, 10.55, 0.445], [6.906, 7.501, 10.175], [4.013, 13.074, 11.107], [3.395, 3.902, 8.706], [7.573, 13.201, 11.781], [14.215, 11.579, 0.768], [11.47, 2.451, 6.182], [9.9, 5.315, 6.145], [6.358, 1.429, 6.636], [3.852, 5.776, 5.636], [2.507, 2.495, 4.509], [7.899, 2.196, 5.501], [3.362, 5.423, 1.918], [0.299, 5.233, 0.451], [11.372, 6.445, 5.18], [1.396, 10.71, 12.537], [11.695, 5.414, 13.856], [1.974, 13.382, 3.231], [4.057, 2.404, 3.168], [0.505, 13.501, 10.706], [0.043, 8.222, 5.468], [5.001, 7.301, 13.726], [5.143, 12.336, 0.2], [7.14, 6.284, 3.283], [1.408, 11.665, 6.436], [10.1, 13.507, 5.69], [7.261, 4.404, 8.283], [13.064, 13.194, 1.311], [8.107, 5.399, 14.183], [2.362, 2.14, 11.627], [8.977, 13.77, 0.734], [8.127, 10.02, 4.348], [10.715, 10.748, 0.872], [10.961, 4.068, 7.339], [0.147, 2.058, 1.853], [5.573, 1.152, 13.719], [4.753, 8.654, 3.669], [6.342, 10.178, 11.972], [13.215, 11.301, 4.256], [13.392, 8.291, 1.821], [3.509, 3.45, 1.466], [7.277, 9.375, 1.101], [10.509, 14.198, 3.824], [10.403, 2.764, 1.289], [4.868, 7.375, 9.996], [10.832, 8.366, 5.549], [9.534, 8.438, 12.841], [0.509, 4.919, 6.551], [4.036, 9.41, 7.168], [5.949, 4.446, 11.771], [6.845, 7.484, 6.563], [9.462, 3.795, 2.78], [8.675, 10.424, 8.038], [9.554, 8.805, 8.929], [5.365, 10.809, 6.452], [9.19, 1.172, 8.743], [10.266, 7.441, 2.09]], "Se": [[13.192, 8.675, 12.757], [13.116, 1.642, 12.961], [6.622, 2.419, 0.854], [2.131, 14.129, 14.169], [2.793, 9.518, 11.354], [8.453, 13.978, 2.834], [12.707, 10.625, 8.037], [9.722, 5.294, 10.828], [1.205, 5.633, 2.411], [1.869, 7.396, 8.626]]}}, "run_times": ["melt and quench on a learned NEP in LAMMPS, and an anneal on PET-MAD-S 1.6, 6 runs (100 atoms): 882 to 929 s each on 4 vCPUs (AMD EPYC).", "r²SCAN+rVV10 relaxation in VASP, 6 runs (100 atoms): 410 to 2,604 s each on 16 vCPUs (AMD EPYC, Intel Xeon).", "r²SCAN response to a field in VASP, 4 runs (100 atoms): 1,932 to 2,267 s each on 16 vCPUs (AMD EPYC).", "r²SCAN+rVV10 force constants in VASP, 4 runs (100 atoms): 502 to 1,117 s each on 16 vCPUs (AMD EPYC, Intel Xeon).", "r²SCAN+rVV10 elastic constants in VASP, 5 runs (100 atoms): 746 to 1,485 s each on 16 vCPUs (AMD EPYC, Intel Xeon).", "HSE06 levels in VASP, 4 runs (100 atoms): 161 to 221 s each on 16 vCPUs (AMD EPYC, Intel Xeon).", "r²SCAN optical spectrum in VASP, 4 runs (100 atoms): 369 to 1,049 s each on 16 vCPUs (AMD EPYC, Intel Xeon).", "r²SCAN+rVV10 elastic constants in VASP, with no result: 922 s on 16 vCPUs (Intel Xeon)."]}